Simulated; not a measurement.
{"formula": "YMg2Ge", "space_group": "P4/mmm", "property": "electric field gradients and quadrupole couplings", "method": {"name": "r²SCAN", "program": "dft", "known_error": "In our tests on 74 crystals, 83 quadrupole couplings of various elements lay typically 10% from the measured ones, and within 25% four times in five, though small ones can be far off."}, "notes": ["The gradients are for atoms at rest. Vzz is the tensor's principal value of largest size. A coupling is the size of eQVzz/h, for the isotope's tabulated quadrupole moment Q (Stone, IAEA, INDC(NDS)-0833, 2021)."], "caution": "Some of these results are doubtful; see the notes after them.", "values": {"sites": {"Y": {"Vzz_1e21_V_per_m2": 2.65, "asymmetry": 0.0}, "Mg": {"Vzz_1e21_V_per_m2": -1.36, "asymmetry": 0.45, "Vzz_axis": "at right angles to c", "isotope": "25Mg", "quadrupole_coupling_size_MHz": 6.52, "highest_NQR_line_MHz": 1.89}, "Ge": {"Vzz_1e21_V_per_m2": 12.6, "asymmetry": 0.0, "isotope": "73Ge", "quadrupole_coupling_size_MHz": 59.6, "highest_NQR_line_MHz": 9.93}}}, "structure": {"cell": {"a": 4.31, "c": 4.676}, "sites": [["Y", "1a", 0, 0, 0], ["Mg", "2e", 0, 0.5, 0.5], ["Ge", "1c", 0.5, 0.5, 0]], "relaxed_in": "r²SCAN", "starting_structure": "a calculated one from the Alexandria database"}, "ground_state": {"method": "r²SCAN", "program": "dft", "energy_above_hull_meV_per_atom": 155, "magnetic_order": "none"}, "notes_on_the_results": {"notes": ["At Y and Ge, a coarser mesh of k-points may change the gradient by up to a quarter, or by 0.04 × 10²¹ V/m² where it is small."]}, "run_times": {"this_property": ["r²SCAN single point with electric field gradients (4 atoms, 11,552 k-points): 8 s on 16 vCPUs (AMD EPYC).", "r²SCAN single point with electric field gradients (4 atoms, 4,608 k-points): 29 s on 4 vCPUs (Intel Xeon).", "Together these used 4.1 vCPU-minutes."]}}